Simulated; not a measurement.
{"material": "amorphous C₅₀Si₅₀ at 2.617 g/cm³", "family": "covalent amorphous films", "design": {"base": "C", "second": "Si", "second_percent": 50, "third": null, "third_percent": 0, "fourth": null, "fourth_percent": 0, "packing": 101}, "nominal_atomic_percent": {"C": 50.0, "Si": 50.0}, "method": "One cell of this glass, which learned potentials quenched from the melt and DFT then relaxed. One cell's values scatter about the glass's. Springs hindered gas molecules from forming while it was hot, and where there is Si they also hinder any O from bonding to C or H. The density is an input. So fast a quench leaves far more dangling bonds than a real film has, and the composition may really crystallise or unmix. VASP then calculated the cells in r²SCAN+rVV10 at one k-point, without spin. A cell counts as relaxed if no force is over 0.15 eV/Å. A learned potential proposes how the ions follow a strain or a field, and directions in which it slides are pinned. That can leave one cell's modulus a fifth too high. The moduli are Voigt's averages, an upper bound. Neighbours are counted within 0.4 Å of the sum of their covalent radii but not across four-membered rings, and their means are over the atoms other than hydrogen. The mean bond length averages each kind of bond's median, and leaves out bonds to hydrogen. The formation energy is from the elements' crystals and molecules, whose runs had their own cutoff and k-meshes, with no correction. The electrons' responses are plain r²SCAN's. The spectrum is of independent electrons on a finer mesh, with the empty bands raised by HSE06's shift. The index is at 633 nm, from ε∞ in a finite field, with that spectrum's dispersion. A defect's absorption can pull a cell's index below √ε∞.", "check_against_measurements": {"summary": "Against measurements on deposited films, at their measured densities, this method's mean error, and its root-mean-square error in a change, were: Young's modulus 15% high and 31% (9 cases, and 4 with no value); index 31% high and 76% (10 cases, and 7 with no value); dielectric constant κ 4% low and 23% (13 cases, and 1 with no value). Over amorphous materials of all sorts, they were 1% high and 2% for 50 bond lengths, and 1% high and 13% for 53 coordination numbers. The index did no better than predicting no change. No formation energy or thermal conductivity was compared.", "properties": {"Young's modulus": {"bar": "missed, with an error in a change of 31%, against a bar of 22% and 143% for predicting no change", "least_change_taken_as_resolved": "37%"}, "dielectric constant κ": {"bar": "missed, with an error in a change of 23%, against a bar of 15% and 40% for predicting no change", "least_change_taken_as_resolved": "27%"}, "mean bond length": {"bar": "missed, with an error in a change of 2.7% among films, against a bar of 2% and 22% for predicting no change", "least_change_taken_as_resolved": "4%"}, "mean coordination number": {"bar": "missed, with an error in a change of 13% (15% among films), against a bar of 10% and 69% for predicting no change", "least_change_taken_as_resolved": "17%"}}, "failed": {"refractive index": "an error in a change of 76%, against a bar of 3.5% and 18% for predicting no change"}}, "atoms_in_the_cell": {"C": 50, "Si": 50}, "density_g_per_cm3": 2.617, "youngs_modulus_gpa": 257.162, "mean_coordination": 3.94, "mean_bond_length_angstrom": 1.947, "formation_energy_ev_per_atom": 0.195, "pressure_gpa": -14.481, "bulk_modulus_gpa": 112.559, "shear_modulus_gpa": 114.884, "hse06_gap_between_levels_at_gamma_ev": 0.157, "failures": ["It gave no response to a field. Its gap in r²SCAN is under 0.25 eV, which is too narrow for a finite field."], "structure_from_the_learned_potential": {"cubic_cell_side_angstrom": 10.835, "positions_angstrom": {"C": [[2.034, 10.357, 8.582], [2.456, 1.43, 2.358], [8.583, 1.034, 4.233], [10.469, 7.478, 6.516], [5.741, 1.571, 4.422], [8.03, 7.324, 3.958], [3.663, 6.463, 3.341], [9.114, 8.395, 1.114], [0.102, 5.83, 0.919], [6.734, 4.032, 4.79], [2.827, 7.404, 8.055], [4.723, 5.668, 6.312], [3.16, 6.507, 0.357], [5.528, 0.874, 1.458], [10.306, 2.862, 1.936], [7.883, 10.635, 3.429], [8.023, 9.61, 6.316], [7.146, 9.023, 9.485], [10.814, 10.768, 2.891], [4.26, 9.325, 10.274], [1.71, 2.164, 8.048], [8.274, 5.257, 1.358], [7.361, 4.714, 7.579], [5.366, 6.645, 9.109], [0.795, 2.758, 4.343], [1.343, 9.054, 0.69], [6.107, 7.688, 1.381], [9.9, 3.449, 9.699], [0.356, 7.856, 3.403], [8.094, 1.918, 6.912], [2.365, 4.536, 9.282], [6.578, 1.059, 9.694], [8.663, 0.698, 0.586], [5.02, 2.662, 7.377], [8.831, 6.393, 9.343], [3.672, 1.782, 10.246], [5.31, 9.356, 3.996], [1.739, 5.773, 5.356], [2.468, 4.027, 1.526], [10.775, 10.537, 6.134], [0.658, 0.815, 10.76], [5.158, 3.972, 1.826], [3.723, 3.372, 4.595], [3.076, 0.627, 5.653], [4.805, 9.071, 7.103], [9.764, 5.181, 4.192], [10.45, 4.383, 7.138], [8.052, 5.626, 6.691], [2.263, 8.671, 5.153], [9.807, 9.501, 9.035]], "Si": [[7.365, 2.255, 5.04], [4.943, 0.363, 10.593], [9.904, 7.058, 4.465], [9.498, 5.238, 10.639], [5.958, 0.179, 3.168], [8.776, 8.197, 9.937], [4.413, 1.967, 5.736], [5.844, 4.281, 6.581], [4.74, 8.039, 2.621], [2.046, 1.128, 9.592], [3.4, 6.161, 9.362], [2.037, 7.15, 4.029], [8.981, 0.443, 5.989], [3.147, 8.398, 0.746], [0.055, 7.776, 1.497], [1.795, 5.202, 0.312], [7.789, 7.176, 1.945], [3.91, 9.639, 5.42], [3.774, 2.465, 1.243], [0.62, 9.925, 9.86], [6.929, 5.545, 9.275], [9.821, 9.164, 7.112], [4.667, 7.116, 7.387], [0.623, 9.591, 4.372], [2.465, 1.891, 4.245], [9.597, 6.138, 7.518], [3.442, 9.15, 8.545], [7.007, 1.719, 0.596], [9.065, 10.233, 1.972], [7.919, 5.49, 4.83], [1.615, 7.305, 6.539], [0.313, 4.429, 5.283], [7.328, 9.066, 4.532], [1.293, 2.986, 2.395], [3.434, 2.927, 8.684], [9.813, 4.714, 2.297], [10.229, 1.664, 3.477], [3.518, 5.224, 5.023], [10.055, 2.008, 0.22], [0.77, 3.725, 8.496], [6.458, 1.385, 7.892], [5.37, 3.35, 3.657], [3.782, 5.347, 1.832], [5.746, 8.139, 10.404], [1.28, 0.077, 1.562], [6.801, 4.183, 0.76], [1.612, 0.521, 6.988], [8.005, 10.634, 9.891], [6.551, 9.752, 7.57], [8.911, 3.414, 7.846]]}}, "structure_relaxed_by_dft": {"cubic_cell_side_angstrom": 10.835, "positions_angstrom": {"C": [[2.029, 10.355, 8.581], [2.466, 1.452, 2.337], [8.587, 1.032, 4.236], [10.467, 7.474, 6.533], [5.746, 1.551, 4.438], [8.036, 7.312, 3.98], [3.656, 6.459, 3.341], [9.096, 8.402, 1.108], [0.085, 5.85, 0.915], [6.723, 4.03, 4.759], [2.824, 7.39, 8.053], [4.711, 5.685, 6.273], [3.162, 6.518, 0.367], [5.698, 0.683, 1.466], [10.287, 2.875, 1.931], [7.911, 10.616, 3.455], [8.029, 9.618, 6.335], [7.135, 9.018, 9.465], [10.822, 10.779, 2.893], [4.246, 9.327, 10.282], [1.74, 2.173, 8.046], [8.257, 5.267, 1.354], [7.267, 4.807, 7.534], [5.354, 6.617, 9.097], [0.795, 2.753, 4.341], [1.325, 9.064, 0.691], [6.103, 7.696, 1.378], [9.892, 3.458, 9.679], [0.347, 7.877, 3.399], [8.107, 1.959, 6.923], [2.37, 4.546, 9.297], [6.59, 1.06, 9.712], [8.693, 0.696, 0.58], [5.022, 2.666, 7.374], [8.825, 6.39, 9.326], [3.693, 1.798, 10.275], [5.318, 9.328, 4.025], [1.727, 5.776, 5.351], [2.408, 4.058, 1.529], [10.778, 10.536, 6.143], [0.662, 0.83, 10.755], [5.124, 3.92, 1.81], [3.713, 3.365, 4.594], [3.072, 0.618, 5.644], [4.802, 9.077, 7.108], [9.774, 5.172, 4.186], [10.49, 4.382, 7.124], [8.092, 5.552, 6.69], [2.255, 8.667, 5.16], [9.785, 9.523, 9.043]], "Si": [[7.376, 2.26, 5.039], [4.956, 0.332, 10.613], [9.917, 7.054, 4.473], [9.488, 5.253, 10.635], [5.991, 0.126, 3.22], [8.76, 8.198, 9.928], [4.403, 1.951, 5.742], [5.805, 4.261, 6.545], [4.7, 8.052, 2.651], [2.061, 1.122, 9.593], [3.414, 6.166, 9.377], [2.021, 7.159, 4.025], [8.998, 0.447, 5.998], [3.122, 8.411, 0.749], [0.041, 7.794, 1.488], [1.769, 5.235, 0.303], [7.826, 7.179, 1.95], [3.905, 9.631, 5.43], [3.61, 2.604, 1.2], [0.616, 9.934, 9.862], [6.926, 5.53, 9.283], [9.811, 9.167, 7.118], [4.652, 7.15, 7.37], [0.629, 9.601, 4.377], [2.473, 1.886, 4.239], [9.634, 6.12, 7.537], [3.433, 9.15, 8.547], [7.058, 1.706, 0.602], [9.085, 10.237, 1.979], [7.938, 5.463, 4.775], [1.606, 7.312, 6.538], [0.326, 4.427, 5.272], [7.334, 9.051, 4.565], [1.255, 2.999, 2.418], [3.46, 2.928, 8.687], [9.812, 4.728, 2.292], [10.221, 1.668, 3.471], [3.479, 5.218, 4.993], [10.058, 2.019, 0.217], [0.816, 3.737, 8.481], [6.463, 1.398, 7.911], [5.344, 3.307, 3.652], [3.757, 5.344, 1.839], [5.737, 8.16, 10.37], [1.279, 0.094, 1.554], [6.794, 4.143, 0.781], [1.608, 0.515, 6.982], [8.035, 10.621, 9.884], [6.547, 9.769, 7.571], [9.036, 3.361, 7.849]]}}, "run_times": ["melt and quenches on learned NEPs in LAMMPS, and an anneal on PET-MAD-S 1.6, 6 runs (100 atoms): 2,652 to 6,250 s each on 4 vCPUs (AMD EPYC, Intel Xeon).", "r²SCAN+rVV10 relaxation in VASP, 6 runs (100 atoms): 205 to 890 s each on 16 vCPUs (AMD EPYC, Intel Xeon).", "r²SCAN response to a field in VASP, 3 runs (100 atoms): 686 to 923 s each on 16 vCPUs (AMD EPYC, Intel Xeon).", "r²SCAN+rVV10 force constants in VASP, 3 runs (100 atoms): 336 to 644 s each on 16 vCPUs (AMD EPYC, Intel Xeon).", "r²SCAN+rVV10 elastic constants in VASP, 6 runs (100 atoms): 518 to 1,117 s each on 16 vCPUs (AMD EPYC, Intel Xeon).", "HSE06 levels in VASP, 4 runs (100 atoms): 75 to 1,003 s each on 16 vCPUs (AMD EPYC, Intel Xeon).", "r²SCAN optical spectrum in VASP, 4 runs (100 atoms): 268 to 533 s each on 16 vCPUs (AMD EPYC, Intel Xeon).", "r²SCAN response to a field in VASP, with no result: 80 s on 16 vCPUs (AMD EPYC)."]}